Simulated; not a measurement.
{"material": "amorphous La₂Si₂O₇", "defect": "Hf in place of La", "method": "These results are calculated by density functional theory, in the hybrid HSE06 unless a key names another functional. The film is modelled by 6 periodic cells, with no surface, which were chosen from 8 for a low energy, a wide gap and few dangling bonds. First the learned potential PET-MAD-S 1.6 quenched them from the melt at about 70 K/ps, with springs to keep hot anions from pairing. r²SCAN then aged each by keeping whichever of over 100 local disturbances lowered it, and r²SCAN+rVV10 relaxed it to zero stress. Plain r²SCAN then relaxed its atoms once more. Each site is a random La atom of a cell. The film only relaxes about the defect, and isn't melted or annealed with it, so an impurity that was there during growth may be bonded otherwise. Our plane-wave PAW DFT code relaxed each charge at fixed volume and spin, first in r²SCAN (500 eV) from distorted starts and from the neighbouring charges' structures, and then in HSE06 (450 eV) from the best of those, at Γ. Spin–orbit coupling and zero-point motion are left out. Charged cells have Kumagai and Oba's correction, and vertical levels that of Gake et al., both in our own code, with the film's dielectric constants from perturbation theory in r²SCAN, at Γ in one to three of its cells.", "known_error": "In our tests, mostly on vacancies, H and main-group guests in oxides and nitrides, a site's thermodynamic level in HSE06 moved by 0.05 eV in VASP at the same structures (root mean square), by 0.2 in a cell four times as large, and by 0.2 with 60% more starts, which moved a mean of six sites by 0.1. Most hardly moved, and a few by 1 eV or more. Those starts moved HSE06's vertical levels by 0.4 eV, and formation energies in both HSE06 and r²SCAN by 0.2, apart from two sites in Si₃N₄. Where we compared them, HSE06's gaps of such cells lay from about 1.5 eV under measured ones (SiO₂ and AlN) to about 1 over (Nb₂O₅), so whether a level near an edge is in a real film's gap isn't settled.", "check_against_measurements": "In HSE06, eleven vertical levels in amorphous oxides were 0.9 eV from measured absorption, photoemission and detrapping energies (root mean square), which misses our bar of 0.6, though an absorption also has the attraction that these leave out. The error in a change was 1.2 eV, against 2.1 for predicting none. HSE06's thermodynamic levels in two silicate glasses failed against redox potentials in melts: under 80% of pairs were in order, and changes were worse than predicting none. A melt compensates each charge and these cells don't, and the errors follow the defect's charge, by about 1 eV for each unit.", "definitions": "A level is the Fermi level at which two relaxed charges are equal in energy, whatever barrier lies between them. A vertical level keeps the atoms of its first charge, and has no attraction between electron and hole. Each method's edges are its own highest filled and lowest empty levels of the same cell with nothing added. They can be tail states, and they and the film's own traps can lie on the miscoordinated atoms that a fast quench leaves. U is the level at which a charge gains an electron less that at which it loses one. It is given only at sites where every carrier is on or beside the defect, and the spin on the Hf changes in both steps with no bond between anions made or broken, so its mean needn't be the difference of the mean levels. A carrier counts as spread if under about half of it lies in a sphere of 15 atoms' volume. So small a cell can't hold a shallow, hydrogen-like state. A state with no unpaired electron is spin-restricted. Each method has its own state of each charge, which is the lowest that it found, except that one with a spread carrier has to be 0.7 eV lower to count, and one with a carrier trapped elsewhere 0.5 eV. Charges that weren't tried can be lower, as the film itself can trap further carriers. A bond is any contact within 0.45 Å of the covalent radii's sum that no third atom bridges at over 80°. Formation energies have the Fermi level at the method's own valence edge, and exchange atoms with hcp Hf and double hcp La. They leave out what the glass itself gained, where undoing the defect shows a gain. If the Hf held all the change, its formal valence would be the charge plus 3. An atom's spin or share is that in its Voronoi cell.", "charges_tried": ["+1", "0", "−1"], "site": "1 of 6", "place_angstrom": [7.84, 4.84, 3.77], "bonds_of_the_La_that_was_there_in_r2scan": "O at 2.34, O at 2.39, O at 2.40, O at 2.51, O at 2.61, O at 2.66, O at 2.70, O at 2.96 Å", "the_host_cells_atoms_by_number_of_bonds_in_r2scan": {"La": {"6": 1, "7": 9, "8": 8, "9": 2}, "O": {"2": 4, "3": 41, "4": 25}, "Si": {"4": 20}}, "structure_before_relaxing_made_from_the_r2scan_host": {"lattice_angstrom": [[11.653, -0.298, -0.091], [-0.302, 11.568, 0.179], [-0.093, 0.178, 11.72]], "positions_angstrom": {"La1": [3.05, 7.36, 1.51], "La2": [6.47, 0.7, 4.07], "La3": [3.47, 11.09, 6.94], "La4": [6.36, 5.7, 11.92], "La5": [8.95, 8.42, 9.09], "La6": [4.01, 3.7, 6.88], "La7": [3.03, 3.12, 10.58], "La8": [9.63, 1.43, 6.59], "La9": [5.71, 7.01, 6.27], "La10": [9.17, 8.69, 0.76], "La11": [8.57, 8.97, 4.64], "La12": [1.83, 1.69, 4.44], "La13": [5.5, 8.92, 10.52], "La14": [0.8, 5.25, 5.15], "La15": [1.0, 9.19, 10.08], "La16": [8.25, 2.03, 0.75], "La17": [0.55, 9.43, 4.1], "La18": [9.4, 4.16, 9.6], "La19": [11.39, 0.55, 10.9], "O20": [3.84, 5.47, 2.42], "O21": [8.76, 4.33, 6.16], "O22": [4.44, 1.96, 8.68], "O23": [2.73, 4.1, 4.5], "O24": [10.22, 10.45, 3.8], "O25": [8.05, 2.73, 8.0], "O26": [0.82, 5.03, 11.79], "O27": [10.61, 6.12, 10.33], "O28": [3.31, 9.56, 11.32], "O29": [4.71, 10.83, 9.09], "O30": [1.0, 10.98, 5.93], "O31": [3.72, 4.87, 9.14], "O32": [5.69, 11.17, 6.44], "O33": [7.97, -0.02, 8.05], "O34": [0.23, 3.85, 2.39], "O35": [10.78, 2.97, 7.98], "O36": [6.52, 0.99, 10.16], "O37": [7.56, 9.22, 2.39], "O38": [1.23, 7.6, 6.42], "O39": [7.45, 6.61, 2.19], "O40": [8.63, 6.14, 8.18], "O41": [8.06, 11.12, 5.7], "O42": [10.46, 9.49, 10.63], "O43": [6.14, 7.95, 4.11], "O44": [10.28, 7.98, 2.83], "O45": [1.17, 2.32, 9.37], "O46": [5.41, 7.98, 1.34], "O47": [3.39, 6.13, 6.46], "O48": [8.51, 0.49, 2.81], "O49": [10.4, 10.99, 7.6], "O50": [1.55, 3.96, 7.16], "O51": [1.65, 11.4, 3.25], "O52": [1.45, 2.31, 0.5], "O53": [10.66, 6.03, 1.2], "O54": [1.34, 11.13, 11.65], "O55": [3.66, 11.09, 1.59], "O56": [4.09, 11.18, 4.22], "O57": [7.81, 4.11, 11.17], "O58": [0.66, 1.55, 6.87], "O59": [7.17, 2.53, 5.49], "O60": [6.12, 1.41, 1.72], "O61": [10.69, 6.03, 6.61], "O62": [3.95, 0.71, 10.83], "O63": [10.16, -0.5, 1.01], "O64": [0.85, 6.93, 3.27], "O65": [4.82, 3.41, 0.33], "O66": [7.3, 9.07, 7.2], "O67": [8.18, 6.73, 5.61], "O68": [11.04, 1.25, 2.76], "O69": [9.22, 3.16, 2.77], "O70": [10.53, 2.89, 11.73], "O71": [5.28, 4.91, 4.62], "O72": [1.35, 10.97, 8.48], "O73": [6.67, 3.88, 2.0], "O74": [4.08, 6.75, 11.0], "O75": [11.21, 8.07, 8.29], "O76": [10.62, 8.46, 5.73], "O77": [5.19, 7.18, 8.74], "O78": [3.65, 8.7, 6.68], "O79": [7.6, 7.63, 10.94], "O80": [2.58, 7.3, 8.74], "O81": [3.49, 1.66, 5.88], "O82": [9.09, 1.1, 10.24], "O83": [4.41, 2.93, 3.01], "O84": [7.55, 10.25, 10.46], "O85": [6.26, 4.59, 7.09], "O86": [11.2, 2.86, 4.73], "O87": [2.76, 9.1, 3.09], "O88": [10.27, 5.47, 3.82], "O89": [0.98, 7.61, 11.83], "Si90": [9.04, 5.86, 6.67], "Si91": [5.41, 2.85, 1.72], "Si92": [0.38, 3.47, 0.78], "Si93": [0.31, 11.45, 7.35], "Si94": [5.01, 0.74, 9.56], "Si95": [6.53, 7.95, 2.53], "Si96": [10.01, -0.03, 2.56], "Si97": [7.11, 10.66, 6.96], "Si98": [7.39, 3.51, 6.77], "Si99": [7.89, 0.19, 9.69], "Si100": [11.33, 7.54, 6.81], "Si101": [3.9, 6.44, 9.42], "Si102": [0.68, 2.85, 7.93], "Si103": [2.75, 7.46, 7.09], "Si104": [-0.1, 6.41, 11.7], "Si105": [10.93, 6.48, 2.76], "Si106": [3.11, 10.69, 3.06], "Si107": [4.08, 4.46, 3.64], "Si108": [2.93, 11.05, 11.85], "Si109": [10.71, 2.8, 3.18], "Hf110": [7.84, 4.84, 3.77]}}, "gap_in_hse06_ev": 6.17, "gap_in_r2scan_ev": 4.92, "levels": [{"charges": "+1/0", "above_valence_edge_in_hse06_ev": 5.27, "below_conduction_edge_in_hse06_ev": 0.9, "above_valence_edge_in_r2scan_ev": 4.5}, {"charges": "0/−1", "above_valence_edge_in_hse06_ev": 4.54, "below_conduction_edge_in_hse06_ev": 1.63, "above_valence_edge_in_r2scan_ev": 3.49}, {"charges": "+1/−1", "above_valence_edge_in_hse06_ev": 4.9, "below_conduction_edge_in_hse06_ev": 1.26, "above_valence_edge_in_r2scan_ev": 4.0}], "vertical_levels": [{"from_charge": "0", "to_charge": "+1", "above_valence_edge_in_hse06_ev": 3.59, "below_conduction_edge_in_hse06_ev": 2.58}, {"from_charge": "−1", "to_charge": "0", "above_valence_edge_in_hse06_ev": 1.91, "below_conduction_edge_in_hse06_ev": 4.25}], "u_by_charge_in_hse06_ev": {"0": -0.73}, "states_in_hse06": [{"charge": "+1", "unpaired_electrons": 0, "lowest_of_the_charges_tried_at_fermi_levels": "below 4.90 eV", "formation_energy_in_r2scan_ev": -1.48, "correction_included_in_hse06_ev": 0.1, "bonds_of_the_added_Hf": "O at 2.05, O at 2.06, O at 2.08, O at 2.15, O at 2.23, O at 2.31, O at 2.57 Å", "unpaired_electrons_tried_in_either_method": [0], "starts": {"HSE06": 1, "r²SCAN": 9}, "largest_force_ev_per_angstrom": 0.032, "relaxed_positions_of_atoms_that_moved_over_0.15_angstrom": {"La5": [8.97, 8.26, 9.09], "La6": [3.96, 3.6, 7.11], "La7": [3.07, 3.1, 10.74], "La10": [9.17, 8.84, 0.7], "La14": [1.13, 5.27, 5.13], "O20": [3.71, 5.6, 2.7], "O21": [8.52, 4.35, 5.76], "O22": [4.52, 2.02, 8.85], "O23": [3.09, 4.07, 4.74], "O25": [8.13, 2.91, 7.85], "O26": [0.67, 5.07, 11.74], "O32": [5.69, 10.99, 6.39], "O34": [0.03, 3.99, 2.34], "O39": [7.37, 6.52, 2.41], "O40": [8.63, 6.03, 7.95], "O43": [6.07, 8.1, 4.15], "O44": [10.25, 8.13, 2.76], "O53": [10.57, 6.18, 1.15], "O59": [6.99, 2.34, 5.54], "O61": [10.65, 5.95, 6.37], "O64": [0.6, 6.89, 3.4], "O65": [4.92, 3.57, 0.42], "O67": [8.1, 6.73, 5.43], "O68": [10.94, 1.38, 2.88], "O69": [9.08, 3.25, 3.07], "O71": [5.74, 5.03, 4.37], "O73": [6.83, 3.96, 2.07], "O75": [11.19, 7.93, 8.22], "O81": [3.42, 1.59, 6.07], "O83": [4.56, 3.04, 3.05], "O85": [6.14, 4.55, 7.0], "O86": [11.33, 3.08, 4.75], "O88": [9.76, 5.65, 3.6], "Si90": [9.0, 5.81, 6.4], "Si91": [5.55, 2.96, 1.76], "Si98": [7.29, 3.5, 6.62], "Si105": [10.73, 6.57, 2.73], "Si107": [4.31, 4.54, 3.73], "Si109": [10.64, 2.94, 3.29], "Hf110": [7.84, 4.92, 3.62]}}, {"charge": "0", "unpaired_electrons": 1, "carriers": "on or beside the defect", "formation_energy_in_r2scan_ev": 3.02, "bonds_of_the_added_Hf": "O at 2.07, O at 2.08, O at 2.11, O at 2.15, O at 2.50, O at 2.60 Å", "atoms_with_most_spin": [{"atom": "Hf110", "spin": 0.65}], "unpaired_electrons_tried_in_either_method": [1], "starts": {"HSE06": 2, "r²SCAN": 11}, "largest_force_ev_per_angstrom": 0.03, "relaxed_positions_of_atoms_that_moved_over_0.15_angstrom": {"La9": [5.65, 6.85, 6.12], "O20": [3.6, 5.47, 2.46], "O21": [8.73, 4.26, 5.91], "O23": [2.59, 3.98, 4.49], "O25": [8.13, 2.86, 7.94], "O32": [5.74, 10.97, 6.39], "O35": [10.81, 2.9, 8.13], "O39": [7.47, 6.59, 2.4], "O40": [8.58, 6.07, 7.98], "O59": [7.16, 2.27, 5.6], "O60": [6.21, 1.57, 1.81], "O65": [4.96, 3.55, 0.44], "O66": [7.47, 9.04, 7.22], "O67": [8.18, 6.62, 5.34], "O69": [9.15, 3.19, 2.93], "O71": [4.98, 5.04, 4.73], "O73": [6.74, 4.07, 2.22], "Si90": [9.0, 5.78, 6.46], "Si91": [5.52, 3.01, 1.85], "Si107": [3.93, 4.48, 3.67], "Hf110": [8.14, 4.96, 3.48]}}, {"charge": "−1", "unpaired_electrons": 0, "carriers": "on or beside the defect", "lowest_of_the_charges_tried_at_fermi_levels": "above 4.90 eV", "formation_energy_in_r2scan_ev": 6.51, "correction_included_in_hse06_ev": 0.13, "bonds_of_the_added_Hf": "O at 1.88, O at 2.04, O at 2.04, O at 2.20, Si at 2.79, O at 2.84 Å", "other_minima": [{"uncorrected_energy_over_this_in_hse06_ev": -0.33, "unpaired_electrons": 0, "carriers": "some trapped elsewhere in the film"}, {"uncorrected_energy_over_this_in_hse06_ev": 1.03, "unpaired_electrons": 0}], "unpaired_electrons_tried_in_either_method": [0, 2], "starts": {"HSE06": 3, "r²SCAN": 16}, "largest_force_ev_per_angstrom": 0.029, "relaxed_positions_of_atoms_that_moved_over_0.15_angstrom": {"La1": [3.46, 7.44, 1.49], "La2": [6.43, 0.88, 4.04], "La3": [3.39, 10.99, 6.82], "La4": [6.59, 5.8, 11.65], "La5": [8.88, 8.65, 8.86], "La7": [3.1, 3.13, 10.75], "La9": [5.64, 6.76, 6.11], "La10": [9.04, 8.65, 0.67], "La11": [8.49, 9.15, 4.82], "La12": [1.69, 1.63, 4.55], "La13": [5.54, 8.98, 9.93], "La15": [0.89, 8.97, 10.09], "La16": [8.39, 1.97, 0.67], "La17": [0.57, 9.4, 3.91], "La18": [9.62, 4.13, 9.61], "La19": [11.49, 0.45, 10.84], "O20": [3.52, 5.49, 2.57], "O21": [8.27, 4.98, 5.76], "O22": [4.51, 2.19, 8.85], "O23": [2.58, 3.9, 4.51], "O24": [10.15, 10.24, 3.6], "O25": [8.45, 3.18, 7.64], "O26": [1.24, 4.63, 11.81], "O27": [11.2, 5.84, 10.25], "O28": [3.67, 9.59, 11.33], "O29": [4.65, 11.04, 8.95], "O31": [3.57, 4.88, 9.24], "O32": [5.56, 11.64, 6.46], "O33": [7.88, 0.39, 8.05], "O34": [0.34, 3.53, 2.45], "O35": [10.85, 2.6, 8.27], "O37": [7.79, 8.79, 2.6], "O39": [8.52, 6.23, 1.33], "O40": [8.75, 5.94, 8.38], "O41": [7.9, 11.19, 5.82], "O43": [6.08, 8.19, 4.35], "O44": [10.84, 8.0, 2.11], "O45": [1.43, 2.12, 9.37], "O46": [5.79, 7.36, 1.66], "O47": [3.16, 6.03, 6.49], "O48": [8.38, 0.3, 2.81], "O49": [10.28, 10.8, 7.46], "O50": [1.44, 3.81, 7.19], "O52": [1.49, 1.96, 0.55], "O53": [11.3, 5.59, 1.19], "O54": [1.44, 10.89, 11.56], "O57": [7.95, 3.99, 11.14], "O58": [0.58, 1.38, 6.91], "O59": [7.4, 2.53, 5.4], "O60": [6.3, 1.76, 1.74], "O63": [10.14, -0.29, 0.97], "O64": [0.96, 6.91, 3.47], "O65": [4.97, 3.69, 0.38], "O66": [6.84, 9.5, 7.66], "O67": [8.25, 7.47, 6.45], "O68": [10.83, 1.15, 3.15], "O70": [10.69, 2.8, 11.75], "O71": [4.95, 4.94, 4.81], "O72": [1.23, 10.74, 8.43], "O73": [6.74, 4.29, 2.13], "O74": [4.35, 6.87, 10.89], "O75": [11.07, 8.07, 8.18], "O76": [10.69, 8.43, 5.51], "O77": [5.15, 7.0, 8.5], "O79": [7.55, 7.77, 10.63], "O81": [3.32, 1.6, 6.01], "O83": [4.52, 3.07, 3.01], "O84": [7.56, 10.36, 10.34], "O85": [6.13, 4.4, 7.1], "O86": [11.09, 3.03, 4.8], "O88": [10.23, 5.74, 3.57], "O89": [1.49, 7.31, 11.72], "Si90": [8.94, 6.06, 6.8], "Si91": [5.58, 3.19, 1.77], "Si92": [0.53, 3.21, 0.85], "Si93": [0.2, 11.26, 7.29], "Si95": [6.75, 7.53, 2.98], "Si97": [6.87, 10.99, 7.08], "Si98": [7.44, 3.71, 6.51], "Si102": [0.74, 2.63, 8.02], "Si104": [0.45, 6.09, 11.65], "Si105": [11.24, 6.49, 2.52], "Si107": [3.9, 4.45, 3.71], "Hf110": [8.35, 5.25, 2.93]}}]}